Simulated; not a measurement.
{"formula": "Ba2ZnGa", "space_group": "P2_1/m", "property": "Bader charges", "method": {"name": "r²SCAN, with Bader's analysis of the density", "program": "our DFT code", "known_error": "In our tests on over 100 crystals, our DFT code's and VASP's mean charges of an element differed by 0.01 e in the median, and by about 0.3 e at most, in perchlorates, where our DFT code's match a calculation with all the electrons."}, "notes": ["A Bader charge is not an oxidation state: in a salt it's usually smaller, and in an alloy it also counts how the atoms share the space.", "Our own script averages the atoms' charges, and gives any maximum of the density on a bond between two like atoms of a non-metal or metalloid to those atoms.", "Electrons between the atoms, as in an electride, count as an atom's unless the density has a maximum there."], "caution": "The crystal's structure or ground state is in some doubt; see the notes after the results.", "structure": {"cell": {"a": 6.114, "b": 4.644, "c": 9.793, "beta": 97.8}, "sites": [["Ba", "2e", 0.2246, 0.25, 0.4202], ["Ba", "2e", 0.73, 0.25, 0.9293], ["Zn", "2e", 0.6924, 0.25, 0.2726], ["Ga", "2e", 0.1927, 0.25, 0.7682]], "relaxed_in": "r²SCAN", "starting_structure": "a calculated one from the Alexandria database"}, "values": {"mean_charges_e": {"Ba": 1.01, "Zn": -0.85, "Ga": -1.16}, "mean_basin_volumes_Å3": {"Ba": 34.6, "Zn": 31.9, "Ga": 36.6}}, "ground_state": {"method": "r²SCAN", "program": "our DFT code", "energy_above_hull_meV_per_atom": 6, "magnetic_order": "ferromagnetic", "kind_of_order_is_decided_in_this_method": false}, "notes_on_the_results": {"notes": ["The remaining notes are on the crystal's structure and ground state.", "Learned potentials relaxed some other structures of this formula and put them higher, and DFT didn't calculate them, so one may still be lower.", "The magnetic order is undecided, since the lowest states are too close to rank with confidence. DFT often gives a metal weak moments that the real one lacks, so this one's may not be real."]}, "run_times": {"this_property": ["Our DFT code, r²SCAN single point with Bader charges (8 atoms, 324 k-points, spin-polarised): 51 s on 16 vCPUs (AMD EPYC)."]}}